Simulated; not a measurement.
{"material": "amorphous Sb₅₀Se₂₅Te₂₅", "nominal_atomic_percent": {"Sb": 50.0, "Se": 25.0, "Te": 25.0}, "how_its_cells_were_made": "A learned potential (a NEP) cooled 6 melts of about 100 atoms (starting temperature 1200 K) at 0.7 to 2.1 K/ps, under 0.3 GPa, and another, PET-MAD, annealed them. VASP, in r²SCAN+rVV10 without spin, then relaxed each glass's atoms and volume at 0 K. The melts were cooled under a load, which was chosen to bring six trial glasses near their measured densities. So fast a quench leaves more disorder than a real glass has, and the composition may really crystallise or unmix.", "cell": "Number 3 of 6. One cell's values scatter about the glass's.", "atoms_in_the_cell": {"Sb": 50, "Se": 25, "Te": 25}, "structure": {"method": "A learned potential's quench, last relaxed in r²SCAN+rVV10 by our DFT code.", "cubic_cell_side_angstrom": 14.856, "positions_angstrom": {"Sb": [[12.04, 13.56, 6.78], [3.53, 10.93, 1.4], [6.88, 3.34, 11.75], [8.19, 11.05, 7.08], [1.87, 0.13, 8.12], [11.05, 10.43, 12.62], [2.96, 1.9, 0.47], [11.19, 9.44, 2.4], [0.49, 5.02, 3.82], [2.37, 8.3, 12.5], [12.51, 6.27, 7.66], [1.64, 3.76, 13.58], [6.55, 11.79, 3.77], [5.2, 4.45, 9.03], [7.72, 6.02, 6.23], [12.04, 1.83, 3.48], [4.07, 6.77, 14.29], [1.77, 5.82, 0.83], [4.53, 6.54, 3.63], [4.21, 14.74, 11.65], [7.92, 8.38, 10.14], [6.78, 3.21, 2.94], [10.73, 0.63, 12.39], [13.78, 4.18, 6.15], [6.98, 11.76, 14.43], [5.47, 10.84, 12.13], [8.52, 3.42, 5.28], [10.33, 7.29, 6.06], [12.25, 12.81, 11.57], [7.55, 5.59, 0.15], [10.77, 1.07, 9.43], [0.56, 1.21, 1.95], [13.99, 11.98, 9.36], [12.27, 8.5, 10.83], [5.9, 1.2, 6.37], [14.31, 3.53, 10.21], [0.68, 8.97, 4.41], [0.8, 8.24, 8.34], [9.84, 13.23, 3.18], [6.03, 1.16, 13.46], [4.55, 8.66, 7.18], [13.77, 12.55, 3.46], [6.54, 14.08, 10.0], [13.31, 6.57, 12.75], [8.78, 8.08, 14.07], [13.88, 1.3, 5.64], [0.31, 0.26, 12.2], [9.99, 4.03, 0.57], [2.79, 13.52, 4.61], [12.18, 14.27, 1.74]], "Se": [[3.91, 4.67, 12.67], [2.95, 8.16, 2.37], [7.53, 9.66, 4.96], [10.35, 13.35, 8.77], [7.67, 5.47, 8.75], [9.68, 11.26, 1.34], [9.63, 7.04, 11.82], [3.09, 10.72, 13.32], [7.65, 14.21, 12.4], [9.93, 8.87, 8.07], [4.29, 14.17, 7.35], [2.23, 14.62, 14.01], [6.1, 8.33, 12.3], [4.0, 11.12, 4.32], [3.78, 4.47, 2.28], [14.65, 9.79, 10.65], [0.95, 12.97, 6.25], [13.5, 10.59, 1.75], [1.28, 13.12, 2.37], [0.79, 4.05, 7.92], [0.43, 5.93, 11.19], [7.14, 13.24, 5.87], [2.57, 10.13, 8.0], [6.06, 10.32, 8.57], [11.14, 7.63, 0.47]], "Te": [[4.55, 3.75, 6.37], [13.71, 7.21, 3.17], [4.98, 13.37, 0.73], [10.29, 0.66, 5.65], [11.66, 4.46, 9.7], [9.63, 3.37, 12.53], [0.18, 8.21, 14.32], [10.57, 4.52, 3.72], [3.87, 6.91, 9.32], [1.69, 12.97, 10.15], [7.43, 6.67, 2.74], [7.49, 1.81, 9.38], [1.57, 1.89, 4.52], [8.8, 11.0, 11.01], [8.65, 1.68, 1.41], [13.58, 0.6, 9.16], [2.95, 1.96, 10.28], [10.93, 11.45, 5.14], [13.0, 2.14, 13.11], [5.35, 0.87, 3.61], [14.17, 12.86, 13.58], [13.81, 3.64, 1.73], [1.94, 6.91, 5.89], [6.04, 9.66, 1.24], [13.69, 9.43, 6.62]]}}, "density": {"method": "The volume that VASP's r²SCAN+rVV10 gave after the learned potential's quench.", "known_error": "It was about 4% under the measured density in 32 chalcogenide glasses and films.", "g_per_cm3": 5.7}, "thermal_conductivity": {"method": "Calculated by the harmonic theory of Allen and Feldman, in r²SCAN+rVV10 without spin, by our plane-wave PAW DFT code. That relaxed the cell's atoms again at its volume, to 0.003 eV/Å, and found its force constants by perturbation theory, at 300 eV and Γ. They were interpolated to 4×4×4 wavevectors. The long-ranged forces of the Born charges are left out in this cell, where the filled and empty levels at that k-point, which may be a defect's, lie within 0.5 eV, and the levels there are smeared by 0.05 eV. A mode's diffusivity sums its couplings to the others by the heat flux, and we gave that sum's delta function a Gaussian's standard deviation of 0.29 meV, which is four spacings of the lower half of the modes. The modes have Bose–Einstein statistics, and the structure is frozen at every temperature. Anharmonicity, the long free paths of sound waves, any electrons' heat and a film's interfaces are left out.", "known_error": "It usually reads low, and it failed its check on changes. For about 35 chalcogenide glasses and films at room temperature, it gave a median of about 0.75 of the measured value, and 0.6 to 1.15 for eight in ten. Most bulk selenides read about 0.7, as did Ge₂Sb₂Te₅, the best-measured film, while one laboratory's films and two Te-rich glasses mostly read high. It followed the changes among bulk Ge–Ga–Se glasses, but among like tellurides it did worse than assuming none. Other temperatures are unchecked, and many such glasses soften or crystallise below 600 K.", "at_300_k_w_per_m_k": 0.15, "along_x_y_and_z_at_300_k_w_per_m_k": [0.145, 0.156, 0.149], "by_temperature_w_per_m_k": {"100 K": 0.139, "150 K": 0.146, "200 K": 0.148, "250 K": 0.15, "300 K": 0.15, "400 K": 0.151, "500 K": 0.151, "600 K": 0.151}}, "notes_on_the_results": {"remarks": ["4 of the 6 melts showed Bragg peaks at first, and ended amorphous only when cooled again, faster."]}, "run_times": ["r²SCAN+rVV10 relaxation, perturbation theory and Allen–Feldman sums in our DFT code (100 atoms): 3,385 s on 16 vCPUs (AMD EPYC)."]}